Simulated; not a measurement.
{"formula": "Pd5GaAl2", "space_group": "Pbam", "property": "Bader charges", "method": {"name": "r²SCAN, with Bader's analysis of the density", "program": "our DFT code", "known_error": "In our tests on over 100 crystals, our DFT code's and VASP's mean charges of an element differed by 0.01 e in the median, and by about 0.3 e at most, in perchlorates, where our DFT code's match a calculation with all the electrons."}, "notes": ["A Bader charge is not an oxidation state: in a salt it's usually smaller, and in an alloy it also counts how the atoms share the space.", "Our own script averages the atoms' charges, and gives any maximum of the density on a bond between two like atoms of a non-metal or metalloid to those atoms.", "Electrons between the atoms, as in an electride, count as an atom's unless the density has a maximum there."], "values": {"mean_charges_e": {"Pd": -0.84, "Ga": 0.61, "Al": 1.78}, "mean_basin_volumes_Å3": {"Pd": 18.0, "Ga": 11.3, "Al": 6.9}}, "structure": {"cell": {"a": 5.411, "b": 10.541, "c": 4.031}, "sites": [["Pd", "2a", 0, 0, 0], ["Pd", "4g", 0.0943, 0.2667, 0], ["Pd", "4h", 0.1892, 0.6062, 0.5], ["Ga", "2c", 0, 0.5, 0], ["Al", "4h", 0.1594, 0.8559, 0.5]], "relaxed_in": "r²SCAN", "starting_structure": "a calculated one from the Alexandria database"}, "ground_state": {"method": "r²SCAN", "program": "our DFT code", "energy_above_hull_meV_per_atom": 6, "magnetic_order": "none"}, "run_times": {"this_property": ["Our DFT code, r²SCAN single point with Bader charges (16 atoms, 378 k-points): 24 s on 16 vCPUs (AMD EPYC)."]}}